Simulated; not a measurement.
{"formula": "K2N2SO5", "space_group": "Pnma", "property": "elastic stiffness", "method": {"name": "r²SCAN, from the stresses under strains of about 1% with the atoms relaxed, at 0 K", "program": "dft", "known_error": "In our tests of r²SCAN on semiconductors and insulators without moments, the bulk modulus was typically 6% from the measured one (167 crystals), and the shear modulus 4%, mostly too high (57)."}, "notes": ["The constants are the independent ones, in Voigt's notation, with x along a and y in the plane of a and b.", "The first three moduli are a polycrystal's, as Hill's means of Reuss's and Voigt's bounds, and they give the sound speeds and the Debye temperature. The hydrostatic bulk modulus is a single crystal's, in the limit of zero pressure. The minimum conductivity is Cahill's estimate of what vibrations alone would carry in the same solid fully disordered, at high temperature, and isn't the crystal's.", "An elastically stable crystal can still have unstable vibrations.", "The remaining notes are on the crystal's structure and ground state.", "The gap in r²SCAN is typically 20 to 30% too narrow, by our tests."], "values": {"bulk_modulus_GPa": 31.4, "shear_modulus_GPa": 17.1, "young_modulus_GPa": 43.3, "poisson_ratio": 0.27, "elastically_stable": true, "elastic_constants_GPa": {"C11": 58.6, "C12": 14.4, "C13": 18.9, "C22": 66.6, "C23": 11.7, "C33": 67.3, "C44": 12.0, "C55": 17.4, "C66": 11.5}, "density_g_per_cm3": 2.58, "hydrostatic_bulk_modulus_GPa": 31.4, "bulk_modulus_bounds_GPa": [31.4, 31.4], "shear_modulus_bounds_GPa": [16.1, 18.0], "universal_anisotropy_index": 0.6, "bulk_over_shear_modulus": 1.84, "young_moduli_along_x_y_z_GPa": [51.4, 62.2, 60.4], "linear_compressibilities_along_x_y_z_per_TPa": [11.2, 10.9, 9.82], "longitudinal_sound_speed_km_per_s": 4.58, "transverse_sound_speed_km_per_s": 2.57, "mean_sound_speed_km_per_s": 2.86, "debye_temperature_K": 353, "minimum_lattice_thermal_conductivity_W_per_m_K": 0.93}, "structure": {"cell": {"a": 9.887, "b": 8.058, "c": 7.058}, "sites": [["K", "8d", 0.1901, 0.0124, 0.0562], ["N", "4c", 0.032, 0.25, 0.4046], ["N", "4c", 0.4324, 0.25, 0.2142], ["S", "4c", 0.4936, 0.25, 0.8524], ["O", "4c", 0.1599, 0.25, 0.3631], ["O", "4c", 0.3465, 0.25, 0.8411], ["O", "4c", 0.47, 0.25, 0.3877], ["O", "8d", 0.0562, 0.0987, 0.7154]], "relaxed_in": "r²SCAN", "starting_structure": "a measured one from the Crystallography Open Database"}, "ground_state": {"method": "r²SCAN", "program": "dft", "energy_above_hull_meV_per_atom": 306, "magnetic_order": "none"}, "run_times": {"this_property": ["r²SCAN relaxation in a fixed cell for the elastic constants, 7 runs (40 atoms, 36 k-points): from 13 s (2 steps) to 65 s (9 steps) on 16 vCPUs, summing to 5.8 min."]}}